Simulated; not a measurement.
{"formula": "Ag2FeSn3Se8", "space_group": "R-3m", "property": "magnetic ground state among collinear orders", "method": {"name": "r²SCAN", "program": "dft", "known_error": "On metals of V to Ni other than oxides and halides in our tests, it told rightly whether a magnet has a net moment or is an antiferromagnet in 82 of 96, made strong magnets' net moments 14% too large on average, and gave moments to 13 of 22 that have no magnetic order. Its competing phases and elements may have used one too. Put on one zero, their energies agreed within 0.13 meV per atom in nine of ten, but about one magnetic run in fifty ended in another state."}, "notes": ["The moments are spins alone, and a site's is that within a sphere whose radius is about 0.4 of its atom's shortest bond.", "A label such as Se2 counts that element's sites, in the structure's order.", "The values with spin–orbit coupling rest on a further run, with no atom moved and the spins started along c. All the others leave it out.", "Without a U, r²SCAN can turn an insulating sulfide or selenide with moments into a metal, as r²SCAN did GaV₄S₈ in our tests, though most such metals had no gap in HSE06 either.", "r²SCAN can give a metal moments that are too large, or that the real one lacks, and can choose the wrong order."], "caution": "Some of these results are doubtful; see the notes after them.", "values": {"magnetic_order": "antiferromagnetic", "kind_of_order_is_decided_in_this_method": true, "net_moment_μB_per_formula_unit": 0.0, "site_moments_μB": {"Fe": [3.51, -3.51], "Se2": [0.03, -0.03]}, "with_spin_orbit": {"sizes_of_spin_moments_μB": {"Fe": 3.6}}, "without_it_on_the_same_k_points": {"sizes_of_spin_moments_μB": {"Fe": 3.51}}, "list_of_orders": [{"order": "the ground state's order (spins opposed in 1/3 of the Fe–Fe pairs at 7.88 Å)", "energy_meV_per_magnetic_atom": -83}, {"order": "parallel spins", "energy_meV_per_magnetic_atom": 0}, {"order": "spins opposed in all of the Fe–Fe pairs at 7.88 Å", "energy_meV_per_magnetic_atom": 67}]}, "structure": {"cell": {"a": 7.974, "c": 19.186}, "sites": [["Ag", "6c", 0, 0, 0.3896], ["Fe", "3a", 0, 0, 0], ["Sn", "9d", 0.5, 0, 0.5], ["Se", "6c", 0, 0, 0.2475], ["Se", "18h", 0.1503, 0.8497, 0.0832]], "relaxed_in": "r²SCAN", "starting_structure": "a calculated one, made by putting other elements into a structure from the Materials Project or the Crystallography Open Database and relaxing it with the learned potential PET-OMat"}, "ground_state": {"method": "r²SCAN", "program": "dft", "energy_above_hull_meV_per_atom": 12}, "notes_on_the_results": {"notes": ["By their coarse meshes of k-points, the list's energies can be several meV off.", "Spins are opposed in 1/3 of the Fe–Fe pairs at 7.88 Å and in 2/3 at 7.97 Å. The spins form alternating (101) layers, 6.5 Å apart. With its spins parallel, the net moment is 4.01 μB per formula unit, which counts the spin outside the spheres too.", "This is the lowest state found from eight collinear starts. The list's distances and energies, per Fe, are from rougher runs with fewer k-points, on one structure close to the final one. With the two compared states relaxed and with the full k-points, this state lies 78 meV per Fe below parallel spins.", "In its magnetic order, a distortion shifts atoms by up to 0.02 Å, which is averaged out in the structure that is given. Before that averaging, Fe has 6 Se (2 at 2.59 and 4 at 2.63 Å).", "Spin–orbit coupling takes the ground state's density of states at the Fermi level from 0.08 to 0.28 per eV per atom."]}}